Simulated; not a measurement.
{"formula": "Ti4AlSb", "space_group": "C2/m", "property": "Bader charges", "method": {"name": "r²SCAN, with Bader's analysis of the density", "program": "our DFT code", "known_error": "In our tests on over 100 crystals, our DFT code's and VASP's mean charges of an element differed by 0.01 e in the median, and by about 0.3 e at most, in perchlorates, where our DFT code's match a calculation with all the electrons."}, "notes": ["A Bader charge is not an oxidation state: in a salt it's usually smaller, and in an alloy it also counts how the atoms share the space.", "Our own script averages the atoms' charges, and gives any maximum of the density on a bond between two like atoms of a non-metal or metalloid to those atoms.", "Electrons between the atoms, as in an electride, count as an atom's unless the density has a maximum there.", "The values leave out spin–orbit coupling."], "caution": "The crystal's structure or ground state is in some doubt; see the notes after the results.", "structure": {"cell": {"a": 9.512, "b": 3.709, "c": 6.228, "beta": 108.77}, "sites": [["Ti", "4i", 0.3315, 0, 0.6752], ["Ti", "4i", 0.3334, 0, 0.1561], ["Al", "2a", 0, 0, 0], ["Sb", "2c", 0, 0, 0.5]], "relaxed_in": "r²SCAN", "starting_structure": "a calculated one from the Alexandria database"}, "values": {"mean_charges_e": {"Ti": 0.55, "Al": -0.72, "Sb": -1.5}, "mean_basin_volumes_Å3": {"Ti": 14.3, "Al": 19.4, "Sb": 27.3}}, "ground_state": {"method": "r²SCAN", "program": "our DFT code", "energy_above_hull_meV_per_atom": 95, "magnetic_order": "ferromagnetic", "kind_of_order_is_decided_in_this_method": false}, "notes_on_the_results": {"notes": ["The remaining notes are on the crystal's structure and ground state.", "The magnetic order is undecided, since the lowest states are too close to rank with confidence. DFT often gives a metal weak moments that the real one lacks, so this one's may not be real."]}, "run_times": {"this_property": ["Our DFT code, r²SCAN single point with Bader charges (6 atoms, 972 k-points, spin-polarised): 28 s on 16 vCPUs (AMD EPYC)."]}}